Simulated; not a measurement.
{"formula": "C22H26Cd2N8O18", "space_group": "P-1", "property": "spin–orbit splittings at the band edges", "method": {"name": "r²SCAN with spin–orbit coupling", "program": "dft", "known_error": "In our tests on 11 semiconductors with no atom heavier than tellurium, r²SCAN's split-off energies were typically 5% under the measured ones (in Carrier and Wei, arXiv:cond-mat/0403409), while its gaps are usually too narrow, and its spin splittings have had only one test against measurement (Sakano et al., arXiv:1205.3005)."}, "notes": ["The bands, and so the gap, were made self-consistent with spin–orbit coupling, with no atom moved.", "The crystal has an inversion, which with time reversal keeps every level twofold, so no band's spins are split.", "Coordinates of k are in the reciprocal axes of the conventional cell.", "The remaining notes are on the crystal's structure and ground state.", "The gap in r²SCAN+rVV10 is typically 20 to 30% too narrow, by our tests."], "values": {"r²SCAN_gap_without_the_coupling_eV": 2.45, "r²SCAN_gap_with_the_coupling_eV": 2.45, "valence_top_at": "Γ", "conduction_bottom_at": "zone-boundary point k = (0.5, 0, −0.5)", "valence_spin_splitting_meV": 0, "valence_spin_splitting_coefficient_α_eV_Å": 0, "conduction_spin_splitting_meV": 0, "conduction_spin_splitting_coefficient_α_eV_Å": 0}, "structure": {"cell": {"a": 7.951, "b": 9.981, "c": 10.488, "alpha": 115.3, "beta": 96.28, "gamma": 91.24}, "sites": [["Cd", "2i", 0.0346, 0.0865, 0.2957], ["C", "2i", 0.1035, 0.7917, 0.2007], ["C", "2i", 0.1243, 0.5409, 0.1988], ["C", "2i", 0.1444, 0.297, 0.2108], ["C", "2i", 0.156, 0.6362, 0.1375], ["C", "2i", 0.1786, 0.3974, 0.1428], ["C", "2i", 0.2363, 0.5869, 0.0155], ["C", "2i", 0.2604, 0.3472, 0.022], ["C", "2i", 0.2539, 0.6954, 0.5884], ["C", "2i", 0.2845, 0.4423, 0.9593], ["C", "2i", 0.4236, 0.7874, 0.4937], ["C", "2i", 0.4689, 0.4199, 0.4499], ["O", "2i", 0.0234, 0.1791, 0.7327], ["O", "2i", 0.0661, 0.3425, 0.3167], ["O", "2i", 0.1895, 0.8876, 0.1813], ["O", "2i", 0.1799, 0.9513, 0.8849], ["O", "2i", 0.193, 0.1224, 0.5049], ["O", "2i", 0.1979, 0.1673, 0.1585], ["O", "2i", 0.3584, 0.4597, 0.7594], ["O", "2i", 0.4264, 0.2668, 0.7923], ["O", "2i", 0.5009, 0.025, 0.1722], ["N", "2i", 0.1809, 0.804, 0.5709], ["N", "2i", 0.2885, 0.8626, 0.5109], ["N", "2i", 0.3618, 0.3854, 0.8277], ["N", "2i", 0.4067, 0.681, 0.5408], ["H", "2i", 0.0578, 0.578, 0.2915], ["H", "2i", 0.1258, 0.1583, 0.5842], ["H", "2i", 0.1748, 0.0259, 0.982], ["H", "2i", 0.2006, 0.6284, 0.6341], ["H", "2i", 0.2312, 0.0265, 0.5011], ["H", "2i", 0.2597, 0.66, 0.9662], ["H", "2i", 0.2965, 0.9627, 0.8655], ["H", "2i", 0.3005, 0.2356, 0.9749], ["H", "2i", 0.3505, 0.3879, 0.4764], ["H", "2i", 0.4121, 0.0833, 0.156], ["H", "2i", 0.4491, 0.4072, 0.3406], ["H", "2i", 0.4371, 0.9445, 0.178], ["H", "2i", 0.4656, 0.1956, 0.55]], "relaxed_in": "r²SCAN+rVV10", "starting_structure": "a measured one from the Crystallography Open Database"}, "ground_state": {"method": "r²SCAN+rVV10", "program": "dft", "energy_above_hull_meV_per_atom": 262, "magnetic_order": "none"}, "notes_on_the_results": {"notes": ["Without the coupling, neither edge is a threefold level that lies clear of the other bands, so no split-off energy is given."]}, "run_times": {"this_property": ["r²SCAN single point, 2 runs (76 atoms): 12 s (18 k-points) and 24 s (60 k-points) on 16 vCPUs (AMD EPYC).", "r²SCAN single point with band energies, 2 runs (76 atoms, 18 k-points): 29 s (bands at 65 k-points) and 33 s (bands at 52 k-points) on 16 vCPUs (AMD EPYC).", "r²SCAN+SOC single point with band energies (76 atoms, 18 k-points, with a search for the band edges over many further k-points): 46 s on 16 vCPUs (AMD EPYC).", "Together these used 38 vCPU-minutes."]}}